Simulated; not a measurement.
{"formula": "MgTe2O5", "space_group": "Pbcn", "property": "point defect", "of": {"defect": "Cl on O's site", "site": ["O", "8d", 0.1897, 0.2051, 0.1832]}, "method": {"name": "HSE06 supercell at one k-point, with the atoms held where r²SCAN left them after a search in PBEsol, and corrected for its size", "program": "VASP 6.6.1, with our DFT code for the band gap and the permittivities, and pydefect 0.10.1 for the correction"}, "notes": ["Only the nearest neighbours are listed, so longer bonds may be left out.", "The remaining notes are on the crystal's structure and ground state.", "The gap in r²SCAN is typically 20 to 30% too narrow, by our tests."], "caution": "Some of these results are doubtful; see the notes after them.", "structure": {"cell": {"a": 7.291, "b": 10.697, "c": 5.988}, "sites": [["Mg", "4c", 0, 0.0574, 0.25], ["Te", "8d", 0.1347, 0.3455, 0.009], ["O", "4c", 0, 0.4372, 0.25], ["O", "8d", 0.1485, 0.066, 0.5504], ["O", "8d", 0.1897, 0.2051, 0.1832]], "relaxed_in": "r²SCAN", "starting_structure": "a measured one from the Crystallography Open Database"}, "values": {"host_band_gap_eV": 3.37, "stable_charges": [1, -1], "transition_levels": [{"charges": "+1/-1", "above_valence_band_eV": 2.14, "below_conduction_band_eV": 1.22}]}, "ground_state": {"method": "r²SCAN", "program": "our DFT code", "energy_above_hull_meV_per_atom": 10, "magnetic_order": "none"}, "notes_on_the_results": {"notes": ["Charges from +1 to −1 were calculated, in a supercell of 128 atoms whose images lie 12.9 Å apart. There, at one mean-value k-point, away from Γ, VASP relaxed 13 defect structures with PBEsol, and then, with r²SCAN, the best at each charge that the defect held. A relaxation stops, often at its first step in the second functional, once it is predicted to gain under 4 meV more in the first or 8 meV in the second, and that gain is counted. One that runs out of steps may have up to 50 meV left. The size correction (after Kumagai and Oba) uses a static permittivity of 8 to 21 by axis. Of three sites it is on the one that is lowest at a charge of +1, by 0.18 and 0.48 eV in PBEsol. Its other charges were started only there, and on another site its levels may differ.", "VASP then ran HSE06 on three of the defect's structures and on the perfect cell, with the atoms held. Those are the states that were stable in r²SCAN or might become so, and the hybrid hasn't tested any other charge. The valence-band top is the perfect cell's highest level, moved by r²SCAN's step from its k-point to the true top, and the gap of 3.4 eV is HSE06's by our DFT code. These values leave out spin–orbit coupling, which narrows the ground state's gap by 0.05 eV.", "As the Fermi level rises through the gap, the defect's charge goes from +1 to −1. (+1/−1) lies 2.14 eV above the valence-band top and 1.22 eV below the conduction-band bottom. It takes more than one electron at once (negative U), and there the charge 0 lies 0.32 eV higher.", "Counting from the valence-band top, the study from r²SCAN's energies, in the same gap, has (+1/−1) at 2.03 eV.", "At a charge of +1, it has 1 Mg at 2.49 Å, 2 Te at 2.50 to 2.88 Å and 1 O at 2.92 Å, where O had 2 Te at 1.87 to 2.40 Å, 1 Mg at 2.14 Å and 1 O at 3.02 Å, and lies 0.6 Å off the site. At a charge of −1, it has 1 Mg at 2.43 Å and 2 Te at 2.78 to 2.88 Å, where O had 2 Te at 1.87 to 2.40 Å and 1 Mg at 2.14 Å, and lies 0.6 Å off the site, and one Te atom has moved 1.0 Å away from the defect's site.", "HSE06 often makes so wide a gap too narrow, by a few tenths of an eV or, in the widest, by over 2 eV, so levels may lie further from one edge or both than is given, and one just inside the true gap may be missed."], "on_the_method": {"known_error": "Twenty donors' levels were 0.13 eV from measured ones on average, but the eight deeper than 0.1 eV were 0.3 off and the worst 1.2."}}, "run_times": {"this_property": ["Our DFT code, r²SCAN single point (32 atoms, 24 k-points): 17 s on 4 vCPUs (AMD EPYC).", "Our DFT code, HSE06 single point with band energies (32 atoms, 24 k-points, bands at 1 k-point): 3.0 min on 16 vCPUs (AMD EPYC).", "Our DFT code, r²SCAN single point with band energies (32 atoms, 54 k-points, bands at 4 k-points): 11 s on 16 vCPUs (AMD EPYC).", "Our DFT code, r²SCAN DFPT Γ-point phonons, permittivity and Born charges with their ground state (32 atoms, 36 k-points, further k-points of its own for the field's response): 3.0 min on 16 vCPUs (Intel Xeon).", "pydefect, finite-size charge corrections, 14 runs: 2 to 4 s each on 4 vCPUs (AMD EPYC), summing to 35 s.", "Its runs, timed or not, include those on the perfect crystal, and the semilocal search for the defect's structures."]}}